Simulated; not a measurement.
{"formula": "Sr3Ti2O7", "space_group": "I4/mmm", "property": "relaxed structure and ground state", "method": {"name": "r²SCAN", "program": "ABINIT 10.8.3", "in_general": "The crystal is relaxed with density functional theory in ABINIT, a plane-wave PAW code, using r²SCAN, a meta-GGA functional, with spin. DFT starts from a learned potential's guess (PET-MAD or PET-OMat) where that lies near the starting structure, and from the starting structure too where the guess goes far. A few collinear magnetic orders are tried wherever a moment survives, and the relaxation keeps the starting symmetry unless such an order lowers it. All this is at 0 K, for perfectly ordered crystals, without zero-point energy, spin–orbit coupling, a Hubbard U or long-range dispersion forces. ABINIT's PAW files are the JTH set, which was made with PBE.", "caveats": ["With this program's PAW files, the formation energies of some oxides, nitrides and fluorides lay 0.04 to 0.07 eV per atom from another program's in tests."]}, "structure": {"cell": {"a": 3.905, "c": 20.344}, "sites": [["Sr", "2a", 0, 0, 0], ["Sr", "4e", 0, 0, 0.1844], ["Ti", "4e", 0, 0, 0.4024], ["O", "2b", 0, 0, 0.5], ["O", "4e", 0, 0, 0.3063], ["O", "8g", 0, 0.5, 0.0962]], "relaxed_in": "r²SCAN", "starting_structure": "a measured one from the Crystallography Open Database", "before_relaxation": {"space_group": "I4/mmm", "cell": {"a": 3.899, "c": 20.4}, "sites": [["Sr", "2a", 0, 0, 0], ["Sr", "4e", 0, 0, 0.185], ["Ti", "4e", 0, 0, 0.405], ["O", "2b", 0, 0, 0.5], ["O", "4e", 0, 0, 0.31], ["O", "8g", 0, 0.5, 0.095]]}}, "values": {"volume_Å3_per_atom": 12.93, "density_g_per_cm3": 5.04, "formation_energy_eV_per_atom": -3.389, "band_gap_eV": 2.34, "least_direct_gap_eV": 2.61, "magnetic_order": "none"}, "measured": ["Measured at an unlisted temperature: a = 3.899 Å and c = 20.400 Å (Roczniki Chemii 33, 239, 1959; COD 1530317). The relaxed volume is the same. In the measured cell, the relaxed fractional coordinates put every atom within 0.08 Å of its measured place."], "notes_on_the_results": {"notes": ["Relaxed Sr₃Ti₂O₇: space group I4/mmm, 12 atoms in the primitive cell, 12.93 Å³ per atom, 5.04 g/cm³", "Neighbours: Sr1 has 12 O at 2.76 Å [SrO₁₂ cuboctahedron]. Sr2 has 9 O (1 at 2.48, 4 at 2.65 and 4 at 2.77 Å). Ti has 6 O (4 at 1.95, 1 at 1.96 and 1 at 1.99 Å) [TiO₆ octahedron]. O1 has 2 Ti at 1.99 Å (180° apart) and 4 Sr at 2.76 Å. O2 has 1 Ti at 1.96 Å and 5 Sr (1 at 2.48 and 4 at 2.77 Å). O3 has 2 Ti at 1.95 Å (178° apart) and 4 Sr (2 at 2.65 and 2 at 2.76 Å). The shortest Sr–Ti distance is 3.28 Å, Sr–Sr 3.75 Å and Ti–Ti 3.91 Å.", "Formation energy: −3.389 eV per atom, from fcc Sr (space group Fm-3m, ferromagnetic in r²SCAN, unlike the real metal; the moments lower it by about 8 meV per atom), ω-Ti (space group P6/mmm, lower in r²SCAN than its usual form) and O₂ molecules.", "Magnetism: no moments survive from a start with parallel spins.", "Band gap (r²SCAN): 2.34 eV, indirect, from the zone-boundary point k = (0.5, 0.5, 0) to Γ. The least direct gap is 2.61 eV, at Γ. Here k is in the reciprocal axes of the conventional cell."]}, "run_times": {"this_calculation": ["ABINIT, r²SCAN single point, 2 runs (12 atoms): 3.1 min (49 k-points, spin-polarised, light settings) and 3.5 min (128 k-points) on 16 vCPUs (AMD EPYC).", "The learned potential PET-OMat, finite-difference Hessian to precondition DFT's relaxation (12 atoms): 11 s on 4 vCPUs (AMD EPYC).", "ABINIT, r²SCAN relaxation (12 atoms, 49 k-points, 2 steps): 3.2 min on 16 vCPUs (AMD EPYC).", "ABINIT, r²SCAN single point with band energies (12 atoms, 64 k-points, bands at 76 k-points): 3.8 min on 16 vCPUs (AMD EPYC).", "Together these used 3.6 vCPU-hours."]}}